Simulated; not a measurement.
{"formula": "Ba5CaMg3", "space_group": "P6_3/mcm", "property": "relaxed structure and formation energy", "method": {"name": "r²SCAN", "program": "dft", "known_error": "On alloys and other crystals with few anions or none in our tests, it missed measured formation enthalpies by 0.05 eV per atom and volumes by 1.5% on average. Its competing phases and elements may have used any of our builds. Put on one zero, their energies agreed within 0.13 meV per atom in nine of ten, but about one magnetic run in fifty ended in another state."}, "notes": ["A learned potential took the relaxation's first steps, and DFT finished it. No distortion of lower symmetry was looked for, except any that an order of spins or orbitals brings, so the crystal may be unstable against one.", "The hull is built from a list of measured and predicted phases of these elements, in the same method. Most of those were relaxed by a learned potential and then loosely by DFT, which in a few left the potential's cell as it was.", "The states at the Fermi level are averaged over about 0.1 eV.", "A label such as Ba1 counts that element's sites, in the structure's order.", "The formation energy is relative to bcc Ba, fcc Ca and hcp Mg.", "Our list of phases has no other structure of this formula, so none was compared."], "caution": "Some of these results are doubtful; see the notes after them.", "structure": {"cell": {"a": 10.991, "c": 8.021}, "sites": [["Ba", "4d", "1/3", "2/3", 0], ["Ba", "6g", 0.3245, 0, 0.25], ["Ca", "2b", 0, 0, 0], ["Mg", "6g", 0.6664, 0, 0.25]], "relaxed_in": "r²SCAN", "before_relaxation": {"source": "a calculated one from the Alexandria database", "space_group": "P6_3/mcm", "cell": {"a": 11.061, "c": 7.819}, "sites": [["Ba", "4d", "1/3", "2/3", 0], ["Ba", "6g", 0.3246, 0, 0.25], ["Ca", "2b", 0, 0, 0], ["Mg", "6g", 0.6666, 0, 0.25]]}}, "values": {"formation_energy_eV_per_atom": -0.001, "energy_above_hull_meV_per_atom": 59, "cohesive_energy_eV_per_atom": 1.93, "band_gap_eV": 0.0, "states_at_fermi_level_per_eV_per_atom": 0.9, "unenhanced_sommerfeld_coefficient_mJ_per_K2_per_mol_of_atoms": 2.13, "density_g_per_cm3": 3.16, "volume_Å3_per_atom": 46.62, "magnetic_order": "ferromagnetic", "kind_of_order_is_decided_in_this_method": true, "net_moment_μB_per_formula_unit": 0.91, "dimensions_of_bonding": 3, "is_polar": false, "nearest_neighbours_Å": {"Ba–Mg": 3.62, "Ba–Ba": 4.01, "Ca–Ca": 4.01}, "neighbours": {"Ba1": "8 Ba (2 at 4.01 and 6 at 4.22 Å) and 6 Mg at 4.18 Å", "Ba2": "5 Mg (2 at 3.62, 1 at 3.76 and 2 at 4.01 Å), 2 Ca at 4.09 Å and 4 Ba at 4.22 Å", "Ca": "2 Ca at 4.01 Å and 6 Ba at 4.09 Å", "Mg": "9 Ba at 3.62 to 4.18 Å and 2 Ca at 4.18 Å"}, "lowest_mixture_of_other_formulas": [{"formula": "Ba", "share_of_atoms": 0.5}, {"formula": "CaMg2", "space_group": "P6_3/mmc", "share_of_atoms": 0.333, "formation_energy_eV_per_atom": -0.131, "structure_is_from": "the Materials Project"}, {"formula": "BaMg2", "space_group": "P6_3/mmc", "share_of_atoms": 0.167, "formation_energy_eV_per_atom": -0.097, "structure_is_from": "the Materials Project"}], "energy_above_that_mixture_meV_per_atom": 59}, "notes_on_the_results": {"notes": ["DFT often gives a metal weak moments that the real one lacks, so this one's may not be real.", "A distortion to a lower symmetry strains the crystal by up to 1.3% and shifts atoms by up to 0.10 Å, which is averaged out in the structure that is given."]}, "run_times": {"relaxation_and_ground_state": ["The learned potential PET-MAD, first guess at the structure, which DFT may not use (18 atoms): 10 s on 4 vCPUs (AMD EPYC).", "r²SCAN single point, 2 runs (18 atoms): 14 s (80 k-points, light settings) and 76 s (3×3×3 k-mesh, spin-polarised) on 4 vCPUs (Intel Xeon).", "r²SCAN single point, 6 runs (spin-polarised): from 20 s (18 atoms, 80 k-points, light settings) to 72 s (36 atoms, 40 k-points, light settings) on 16 vCPUs (AMD EPYC), summing to 5.2 min.", "r²SCAN relaxation, 8 runs: from 13 s (18 atoms, 175 k-points, 2 steps) to 5.1 min (36 atoms, 24 k-points, spin-polarised, 7 steps) on 16 vCPUs, summing to 14 min.", "r²SCAN single point with band energies (18 atoms, 120 k-points, bands at 68 k-points, spin-polarised): 97 s on 16 vCPUs (AMD EPYC).", "Together these used 5.8 vCPU-hours."]}}